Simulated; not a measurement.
{"property": "segregation of a dopant, solute or vacancy to a planar fault", "host": "Ag", "host_structure": "fcc", "fault": "coherent twin boundary on (1 1 1)", "guest": "Pd on a site of Ag", "series": ["Guests on sites of Ag at the coherent twin boundary on (1 1 1) in fcc Ag"], "definition": "A segregation energy is that of the cell with the guest at a site, less that with it at the reference, 7.1 Å from the fault's middle. A negative one means that the fault binds the guest.", "method": "r²SCAN in VASP 6.6.1, with plane waves and PAW, in a fixed periodic cell of 168 sites, in which the faults lie 17 Å apart and the guest 10.1 Å from its images. The learned potential PET-MAD, which knows no charge, relaxed 12 starts, with the guest or its neighbours pushed off each site. r²SCAN relaxed every atom, from each ideal site, with no shake to break a start's symmetry. It took the PAW files Ag and Pd, and our own optimiser moved the atoms. Any Bader charges are critic2's, on VASP's grid, and any moments are within the PAW spheres. The plane waves had a cutoff of 350 eV, with Gaussian smearing of 0.2 eV, and energies are taken to zero width. It was relaxed on 4×4×1 k-points, and its energy is on 6×6×2. Each final structure was run with and without spin, on the coarser mesh, and the lower state kept. PBEsol and RPBE repeated the main sites as single points on r²SCAN's structures, at 350 and 350 eV. The structures were scaled by 0.987 for PBEsol and 1.026 for RPBE, which brings the pure host to that functional's own volume. There is no spin–orbit coupling, and no vibration or temperature. Neighbours are listed out to 3.54 Å, or to 1.22 times the nearest one's distance if that is more. The clean fault's and the perfect crystal's values are from smaller cells, with their own meshes and cutoffs.", "known_errors": "No segregation energy has been checked directly. The changes that they imply in an intrinsic fault's energy missed their check against four measured alloys of Cu and Ag, with 5 to 10% of solute: all fell, as measured, but the median error was 75% (8 mJ/m²), and the three of Cu fell too far. Wider or longer cells, or denser k-meshes, moved the energies of ten substitutional solutes in nonmagnetic elemental metals by 0.005 eV (5%) on average, and at most by 0.02. Larger cells weren't tried in compounds. A search with three times the starts and no symmetry changed one of 13 cases drawn at random, none of them an interstitial, by over 0.01 eV. That was Ni in TiN, by 0.06, which can leave its site in several directions. A metal's expansion is an estimate, corrected by the finer mesh's stress and a guessed stiffness, and can differ by 0.05 Å from its relaxed structure's. Any checks and tests that are quoted were made in another program, our DFT code, on like cells. On six nonmagnetic solutes in metals, the two programs' segregation energies differed on average by 0.005 eV (6%) in r²SCAN, and 0.006 (9%) in PBEsol and RPBE.", "segregation_energy_on_the_site_nearest_the_fault's_middle_eV": {"r2SCAN": 0.015, "PBEsol": 0.02, "RPBE": 0.011}, "agreement": "The methods agree on the sign. They span 0.009, or 59% of their mean size.", "lowest_site_near_the_fault": {"height_ang": -2.38, "segregation_energy_eV": {"r2SCAN": 0.008, "PBEsol": 0.01, "RPBE": 0.006}}, "sites": [{"height_ang": 0.0, "segregation_energy_eV": {"r2SCAN": 0.015, "PBEsol": 0.02, "RPBE": 0.011}, "r2SCAN": {"without_the_guest": {"stacking": "hexagonal", "neighbours_ang": "6 Ag at 2.904, 6 Ag at 2.909"}, "neighbours_ang": "12 Ag at 2.885", "move_off_the_site_ang": 0.0, "bader_charge_e": -0.2, "segregation_on_the_coarser_mesh_eV": 0.009}}, {"height_ang": -2.38, "segregation_energy_eV": {"r2SCAN": 0.008, "PBEsol": 0.01, "RPBE": 0.006}, "r2SCAN": {"without_the_guest": {"stacking": "cubic", "neighbours_ang": "9 Ag at 2.904, 3 Ag at 2.909"}, "neighbours_ang": "3 Ag at 2.879, 9 Ag at 2.885", "move_off_the_site_ang": 0.0, "bader_charge_e": -0.2, "segregation_on_the_coarser_mesh_eV": 0.005}}, {"height_ang": -4.75, "segregation_energy_eV": {"r2SCAN": 0.001}, "r2SCAN": {"without_the_guest": {"stacking": "cubic", "neighbours_ang": "12 Ag at 2.905"}, "neighbours_ang": "12 Ag at 2.883", "move_off_the_site_ang": 0.0, "bader_charge_e": -0.2, "segregation_on_the_coarser_mesh_eV": 0.0}}, {"height_ang": -7.12, "role": "the reference", "stands_at_eV": 0.0, "r2SCAN": {"without_the_guest": {"stacking": "cubic", "neighbours_ang": "12 Ag at 2.905"}, "neighbours_ang": "12 Ag at 2.883", "move_off_the_site_ang": 0.0, "bader_charge_e": -0.2}}], "clean_fault_r2SCAN": {"energy_mJ_per_m2": 9.3, "expansion_along_the_normal_ang": 0.01, "volume_for_each_site_ang3": 17.33}, "perfect_crystal_r2SCAN": {"space_group": "Fm-3m (225)", "unstrained_cell_to_which_the_indices_refer": {"a_ang": 4.106, "b_ang": 4.106, "c_ang": 4.106, "alpha": 90.0, "beta": 90.0, "gamma": 90.0}, "bulk_modulus_at_fixed_shape_and_sites_GPa": 103}, "structures_r2SCAN": {"about": "The atoms are those nearest the guest, in Å from it, with z along the fault's normal.", "cell_ang": [[8.711, -5.029, 0.0], [0.0, 10.058, 0.0], [0.0, 0.0, 33.229]], "at_a_height_of_0.0_ang": ["Pd 0.000 0.000 0.000", "Ag 1.441 2.498 0.000", "Ag 2.884 -0.001 0.000", "Ag -1.443 -2.497 0.000", "Ag 1.443 -2.497 0.000", "Ag -2.884 -0.001 0.000", "Ag -1.441 2.498 0.000", "Ag 1.441 0.832 -2.357", "Ag 1.441 0.832 2.357", "Ag 0.000 -1.664 -2.357", "Ag 0.000 -1.664 2.357", "Ag -1.441 0.832 -2.357", "Ag -1.441 0.832 2.357", "Ag -2.906 -1.678 -2.373", "Ag -2.906 -1.678 2.373", "Ag 2.906 -1.678 -2.373", "Ag 2.906 -1.678 2.373", "Ag 0.000 3.356 -2.373", "Ag 0.000 3.356 2.373", "Ag 2.900 3.351 -2.371", "Ag 2.900 3.351 2.371", "Ag 4.352 0.836 -2.371", "Ag 4.352 0.836 2.371", "Ag -1.452 -4.187 -2.371", "Ag -1.452 -4.187 2.371", "Ag 1.452 -4.187 -2.371", "Ag 1.452 -4.187 2.371", "Ag -4.352 0.836 -2.371", "Ag -4.352 0.836 2.371", "Ag -2.900 3.351 -2.371"], "at_the_reference": ["Pd 0.000 0.000 0.000", "Ag 1.441 0.832 -2.352", "Ag -1.441 -0.832 2.353", "Ag 1.441 -0.832 2.353", "Ag 0.000 -1.664 -2.352", "Ag 0.000 1.664 2.353", "Ag -1.441 0.832 -2.352", "Ag 1.442 2.497 0.000", "Ag 2.884 0.000 0.000", "Ag -1.442 -2.497 0.000", "Ag 1.442 -2.497 0.000", "Ag -2.884 0.000 0.000", "Ag -1.442 2.497 0.000", "Ag 2.907 1.678 2.370", "Ag -2.907 -1.678 -2.369", "Ag 0.000 -3.356 2.370", "Ag 2.907 -1.678 -2.369", "Ag -2.907 1.678 2.370", "Ag 0.000 3.357 -2.369", "Ag 1.452 0.838 4.735", "Ag -1.452 -0.838 -4.735", "Ag 0.000 -1.677 4.735", "Ag 1.452 -0.838 -4.735", "Ag -1.452 0.838 4.735", "Ag 0.000 1.677 -4.735", "Ag 2.900 3.351 -2.367", "Ag 4.352 0.835 -2.367", "Ag -1.452 -4.187 -2.367", "Ag 1.452 -4.187 -2.367", "Ag -4.352 0.835 -2.367"]}, "run_times": ["r²SCAN relaxation of the perfect crystal, in VASP (1 atoms): 360 s on 16 vCPUs (AMD EPYC).", "r²SCAN relaxation of a fault, with single points of it and of the perfect crystal, in VASP (14 atoms): 1,988 s on 32 vCPUs (AMD EPYC).", "a search of a guest's sites and forms on the learned potential PET-MAD (168 atoms): 45 s on 16 vCPUs (AMD EPYC).", "r²SCAN runs of the wide cell without a guest, in VASP, 2 runs (168 atoms): 3,532 to 20,328 s each on 32 vCPUs (AMD EPYC, Intel Xeon).", "r²SCAN relaxation and single point of a guest at one site, in VASP, 4 runs (168 atoms): 12,215 to 17,631 s each on 32 vCPUs (AMD EPYC, Intel Xeon).", "PBEsol search for the perfect crystal's volume, in VASP (1 atoms): 79 s on 16 vCPUs (AMD EPYC).", "PBEsol single points on r²SCAN's structures, in VASP, 3 runs (168 atoms): 4,759 to 6,612 s each on 32 vCPUs (Intel Xeon).", "RPBE search for the perfect crystal's volume, in VASP (1 atoms): 108 s on 16 vCPUs (AMD EPYC).", "RPBE single points on r²SCAN's structures, in VASP, 3 runs (168 atoms): 4,894 to 6,698 s each on 32 vCPUs (AMD EPYC, Intel Xeon)."]}